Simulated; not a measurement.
{"formula": "Rb2ThBr2Cl4", "space_group": "I4/mmm", "property": "spin–orbit splittings at the band edges", "method": {"name": "r²SCAN with spin–orbit coupling", "program": "dft", "known_error": "In our tests on 11 semiconductors with no atom heavier than tellurium, r²SCAN's split-off energies were typically 5% under the measured ones (in Carrier and Wei, arXiv:cond-mat/0403409), while its gaps are usually too narrow, and its spin splittings have had only one test against measurement (Sakano et al., arXiv:1205.3005)."}, "notes": ["The bands, and so the gap, were made self-consistent with spin–orbit coupling, with no atom moved.", "The crystal has an inversion, which with time reversal keeps every level twofold, so no band's spins are split.", "The remaining notes are on the crystal's structure and ground state.", "The gap of a halide in r²SCAN+rVV10 is typically 25 to 35% too narrow, by our tests.", "With spin–orbit coupling a gap in r²SCAN+rVV10 is usually too narrow, so it needn't be nearer the real one than the gap without."], "structure": {"cell": {"a": 7.426, "c": 10.864}, "sites": [["Rb", "4d", 0, 0.5, 0.25], ["Th", "2a", 0, 0, 0], ["Br", "4e", 0, 0, 0.2615], ["Cl", "8h", 0.2536, 0.2536, 0]], "relaxed_in": "r²SCAN+rVV10", "starting_structure": "a calculated one from the Alexandria database"}, "values": {"r²SCAN_gap_without_the_coupling_eV": 4.85, "r²SCAN_gap_with_the_coupling_eV": 4.73, "valence_top_at": "Γ", "conduction_bottom_at": "Γ", "valence_spin_splitting_meV": 0, "valence_spin_splitting_coefficient_α_eV_Å": 0, "conduction_spin_splitting_meV": 0, "conduction_spin_splitting_coefficient_α_eV_Å": 0}, "ground_state": {"method": "r²SCAN+rVV10", "program": "dft", "energy_above_hull_meV_per_atom": 55, "magnetic_order": "none"}, "notes_on_the_results": {"notes": ["Without the coupling, neither edge is a threefold level that lies clear of the other bands, so no split-off energy is given."]}, "run_times": {"this_property": ["r²SCAN single point, 2 runs (9 atoms): 10 s (3×3×3 k-mesh) and 20 s (5×5×5 k-mesh) on 4 vCPUs (Intel Xeon).", "r²SCAN single point with band energies, 2 runs (9 atoms, 3×3×3 k-mesh): 11 s (bands at 3 k-points) and 16 s (bands at 42 k-points) on 4 vCPUs (Intel Xeon).", "r²SCAN+SOC single point with band energies (9 atoms, 3×3×3 k-mesh, with a search for the band edges over many further k-points): 8 s on 16 vCPUs (Intel Xeon).", "Together these used 5.9 vCPU-minutes."]}}